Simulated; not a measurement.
{"property": "XPS core-level shifts at a defect", "host": "α-Al₂O₃", "formula": "Al2O3", "space_group": "R-3c", "defect": "F on a site of O next to an interstitial H", "symbol": "F_O–H_i(-2)", "charge": -2, "series": ["Core-level shifts of F in α-Al₂O₃", "Core-level shifts of the host's atoms around a guest on a site of O next to an interstitial H in α-Al₂O₃"], "method": "Every value is calculated by DFT, and not measured, in the plane-wave PAW program VASP 6.6.1. The cell has 190 sites, on a lattice from r²SCAN in our DFT code, with one mean-value k-point, a cutoff of 410 eV and the PAW files Al_GW, F, H and O. The start is the lowest state of this charge in an earlier search of many sites, shapes and spins, in r²SCAN and HSE06. Its relaxation is in the meta-GGA r²SCAN, as a closed shell. That state's bonds, charges and core levels are used to choose at most three atoms, within 5.5 Å of the defect. On that structure, r²SCAN, the screened hybrid HSE06 and the GGA PBEsol give each one's binding energy as the difference of two total energies (ΔSCF), without and with a whole core hole. Its electron leaves the cell, the valence electrons relax, and the atoms and the other core electrons are held. The hole has no spin, and there is no spin–orbit coupling. Such an energy holds a constant of the PAW file, so only its shift is given, from a reference in the same supercell. Our own code aligns each cell with the perfect one by its far atoms' core levels, and takes out the potential of a charged defect's images, as Kumagai and Oba's point charges (Phys. Rev. B 89, 195205) in the crystal's calculated static permittivity. Bader charges are from critic2, with the smooth valence density summed in the whole density's basins, so they can differ from all-electron ones. The warm-ups start from neutral atoms' density, which in a charged cell draws a harmless warning from VASP's mixer (BRMIX).", "definitions": "A positive shift is to a higher binding energy. It's that between two peaks of one sample, with one Fermi level, in the limit of few defects. A defect that moves the Fermi level also moves all the peaks together, which isn't counted. A charged defect's own potential is counted, with no screening by free carriers or by a nearby defect of the other sign. The initial-state part is from the Kohn–Sham core level in the ground state, and the screening part is the rest, which is negative where the electrons screen the hole better than at the reference. The final state is the one that an SCF with a closed shell reached, and there are no satellites, widths or intensities. Few atoms lie beside a dilute defect, so a shift doesn't show that its peak could be seen. A small v is a vacancy.", "lab_check": "This method missed its lab check, whose mark was a mean miss of 25%. On 36 shifts of a host's atom with one or two known bonds changed, r²SCAN's mean miss was 0.63 eV, or 56% of the measured shifts' mean size (59% in HSE06 and 52% in PBEsol). Of the 34 that were measured at 0.3 eV or more, it gave 33 the right sign and 1 almost no shift, but it gave the smaller shift of Si–H in silicon the wrong sign. All are lines of O, C, Si, Ge or As, so no metal's line was checked, and none was measured at a lone defect in a bulk crystal. They are of the same bond at a surface, at an interface or in a film, where its strain, screening and charge differ. Our shift was too large in 13 of the 14 where our defect was charged (mostly O–H), and too small in 15 of the 22 where it was neutral. On 6 shifts between two forms of a guest, mostly in heavily doped or implanted samples, r²SCAN's mean miss was 2.55 eV (89%), with every sign right. Most of that miss is from two shifts in SiO₂ between forms of opposite charge, which it made about 2.5 times too large.", "known_error": "In our tests in r²SCAN, a cell about twice as large moved 35 shifts at 16 charged defects by a mean 0.02 eV (1.5% of their mean size) and at most 0.08, and 12 shifts at 6 neutral ones by a mean 0.04 eV (6%) and at most 0.15, at a deep defect in silicon. A cutoff of 600 eV with harder PAW files for the light elements moved 20 shifts by a mean 0.01 eV (0.7%). Like atoms' core levels in the perfect cells differ by up to 0.04 eV, and mostly by under 0.01, so a shift of under 0.1 eV means little. Searching 61 defects again, with three times the random moves, found a lower state at 7 of their 183 stable charges (4%).", "notes": ["In r²SCAN 0.94 electrons lie in Bader basins with no nucleus, in the vacancy or in bonds, and no atom's charge counts them.", "H has no core level.", "In our tests on a few gas molecules, the frozen core of this PAW file for Al put two Al 2p shifts a mean 0.15 eV (12%) off all-electron ΔSCF's in PySCF."], "lines": [{"line": "F 1s", "atom": "F1", "which": "the defect's own F", "neighbours_in_r²SCAN": "2 Al at 1.71 to 1.83 Å and 1 O at 2.22 Å", "Bader_charge_in_r²SCAN_e": -0.94, "against": "the line of F_O(+1) in the same crystal", "shift_eV": {"r²SCAN": -3.55, "HSE06": -3.51, "PBEsol": -3.38}, "agreement_between_methods": "The three methods agree on the sign. They span 0.17 eV, or 5% of their mean size.", "parts_in_r²SCAN_eV": {"initial_state": -3.62, "screening": 0.07}, "alignment_and_images_included_in_r²SCAN_eV": -0.97, "reference_sites_in_r²SCAN": [{"neighbours": "4 Al at 1.94 to 2.18 Å", "Bader_charge_e": -0.94}]}, {"line": "Al 2p", "atom": "Al3", "which": "the Al whose bonds the defect changes most, or one of several such, which is on or near a site of its own, 1.3 Å from the nearest part of the defect", "neighbours_in_r²SCAN": "1 H at 1.54 Å, 1 F at 1.83 Å and 3 O at 1.86 to 2.31 Å", "Bader_charge_in_r²SCAN_e": 2.33, "against": "the line of Al in the perfect crystal", "shift_eV": {"r²SCAN": -2.16, "HSE06": -2.06, "PBEsol": -2.03}, "agreement_between_methods": "The three methods agree on the sign. They span 0.13 eV, or 6% of their mean size.", "parts_in_r²SCAN_eV": {"initial_state": -1.5, "screening": -0.66}, "alignment_and_images_included_in_r²SCAN_eV": -0.63, "reference_sites_in_r²SCAN": [{"neighbours": "6 O at 1.86 to 1.97 Å", "Bader_charge_e": 2.51}]}, {"line": "O 1s", "atom": "O13", "which": "the O whose bonds the defect changes most, or one of several such, which is on or near a site of its own, 2.3 Å from the nearest part of the defect", "neighbours_in_r²SCAN": "3 Al at 1.80 to 1.85 Å and 1 F at 2.29 Å", "Bader_charge_in_r²SCAN_e": -1.65, "against": "the line of O in the perfect crystal", "shift_eV": {"r²SCAN": -1.65, "HSE06": -1.65, "PBEsol": -1.6}, "agreement_between_methods": "The three methods agree on the sign. They span 0.05 eV, or 3% of their mean size.", "parts_in_r²SCAN_eV": {"initial_state": -1.69, "screening": 0.04}, "alignment_and_images_included_in_r²SCAN_eV": -0.6, "reference_sites_in_r²SCAN": [{"neighbours": "4 Al at 1.86 to 1.97 Å", "Bader_charge_e": -1.67}]}], "structure_in_r²SCAN": {"shape": "One F lies between the sites, with 2 Al at 1.71 to 1.83 Å and 1 O at 2.22 Å. One H lies between the sites, with 2 Al at 1.54 to 1.62 Å. A 4-fold site of O is empty, 1.09 Å from the F and 1.81 Å from the H. Those two atoms are 2.39 Å apart. Of the host's other atoms, these have drawn together: Al–Al from 3.50 to 2.80 Å. Of the host's other atoms, these have drawn apart: O–Al from 1.97 to 2.59 Å and O–Al from 1.97 to 2.71 Å.", "largest_force_eV_per_Å": 0.03, "triplet_above_the_closed_shell_at_this_structure_and_k_point_eV": 2.91, "nearest_and_most_shifted_atoms": {"columns": "atom, x, y and z (Å from the defect's middle), Bader charge (e), and initial-state shift (eV; Al 2p, F 1s and O 1s) from its own site in the perfect crystal, or for one of the defect's own atoms from its reference", "rows": ["F1 0.245 -0.787 -0.699 -0.94 -3.62", "H2 0.275 0.920 0.972 -0.80 –", "Al3 0.097 1.033 -0.553 +2.33 -1.50", "Al4 0.369 1.191 2.568 +2.50 -0.45", "Al5 0.577 -1.715 0.695 +2.51 -0.74", "Al6 -1.986 -0.064 0.964 +2.34 -1.27", "Al7 -2.020 -0.017 -1.553 +2.37 -1.38", "O8 1.298 -0.454 2.010 -1.68 -1.02", "O9 -1.441 1.404 1.998 -1.69 -1.08", "O10 2.073 1.072 -0.294 -1.67 -0.80", "O11 2.265 -1.525 -0.153 -1.67 -1.20", "O12 1.343 2.670 1.912 -1.68 -0.67", "O13 1.243 -0.041 -2.617 -1.65 -1.69", "O14 -0.392 2.800 -0.257 -1.69 -0.71", "O15 -0.318 -3.091 -0.224 -1.67 -0.70", "O16 -1.279 -1.610 -2.439 -1.67 -0.81", "O17 -1.103 1.260 -2.516 -1.69 -1.21", "O18 -2.962 1.262 -0.217 -1.70 -1.43", "O19 1.156 2.565 -2.525 -1.65 -1.52"]}, "references": {"F_O(+1)": "One F lies on a 4-fold site of O, with 4 Al at 1.94 to 2.18 Å."}, "primitive_cell_Å": ["-4.7596 0.0000 0.0000", "2.3798 -4.1219 0.0000", "-2.3798 1.3740 4.3321"], "supercell_matrix": [[-2, -3, -1], [0, 2, -1], [3, 0, -1]], "nearest_image_Å": 12.7}, "run_times": ["r²SCAN relaxation in VASP, with core levels and a triplet's single point, 2 runs (190 to 191 atoms): 535 to 580 s each on 16 vCPUs (AMD EPYC, Intel Xeon).", "r²SCAN relaxation of the perfect cell in VASP, with core levels and Bader charges (190 atoms): 284 s on 16 vCPUs (AMD EPYC).", "r²SCAN single point in VASP, and its Bader charges in critic2, 3 runs (190 to 191 atoms): 226 to 254 s each on 16 vCPUs (AMD EPYC).", "r²SCAN single points without a core hole and with each, in VASP, from a semilocal warm-up, 4 runs (190 to 191 atoms): 305 to 832 s each on 16 vCPUs (AMD EPYC).", "HSE06 single point without a core hole, in VASP, from a semilocal warm-up, 3 runs (190 to 191 atoms): 828 to 979 s each on 16 vCPUs (AMD EPYC, Intel Xeon).", "HSE06 single point with a core hole, in VASP, from a semilocal warm-up, 6 runs (190 to 191 atoms): 845 to 1,398 s each on 16 vCPUs (AMD EPYC, Intel Xeon).", "PBEsol single points without a core hole and with each, in VASP, from a semilocal warm-up, 4 runs (190 to 191 atoms): 177 to 363 s each on 16 vCPUs (AMD EPYC, Intel Xeon).", "PBEsol single point without a core hole, in VASP, from a semilocal warm-up (190 atoms): 63 s on 16 vCPUs (Intel Xeon)."]}